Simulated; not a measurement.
{"formula": "TbRh2Si2", "space_group": "I4/mmm", "property": "relaxed structure and formation energy", "method": {"name": "r²SCAN", "program": "our DFT code", "known_error": "On compounds of trivalent lanthanides with 4f in the core in our tests, it missed measured volumes by 1.5% and five formation enthalpies by 0.1 eV per atom on average. Its competing phases and elements may have used one too. Put on one zero, their energies agreed within 0.13 meV per atom in nine of ten, but about one magnetic run in fifty ended in another state."}, "notes": ["A learned potential took the relaxation's first steps, and DFT finished it. No distortion of lower symmetry was looked for, except any that an order of spins or orbitals brings, so the crystal may be unstable against one.", "The hull is built from a list of measured and predicted phases of these elements, in the same method. Most of those were relaxed by a learned potential and then loosely by DFT, which in a few left the potential's cell as it was.", "The states at the Fermi level are averaged over about 0.1 eV.", "The formation energy is relative to hcp Tb (taken without spin, though weak 5d moments would lower it by about 20 meV per atom), fcc Rh and diamond Si.", "Our list of phases has no other structure of this formula, so none was compared.", "Tb is calculated as trivalent, with its 4f electrons held in the core, so their moment and levels are left out. Its PAW file is pslibrary's, regenerated with an added f projector that was set by agreement with VASP.", "Holding 4f in the core leaves false steps in formation energy from one lanthanide to the next. The energy above the hull mostly cancels these steps. A frozen 4f shell overstates the lanthanides' contraction. In our r²SCAN tests against measured cells, insulators' volumes were typically 2% too large with Pr or Nd and 1 to 2% too small with Dy to Tm, against 0.5% too large with Y, La or Lu."], "structure": {"cell": {"a": 4.041, "c": 9.962}, "sites": [["Tb", "2a", 0, 0, 0], ["Rh", "4d", 0, 0.5, 0.25], ["Si", "4e", 0, 0, 0.3774]], "relaxed_in": "r²SCAN", "before_relaxation": {"source": "a measured one from the Crystallography Open Database", "space_group": "I4/mmm", "cell": {"a": 4.03, "c": 9.95}, "sites": [["Tb", "2a", 0, 0, 0], ["Rh", "4d", 0, 0.5, 0.25], ["Si", "4e", 0, 0, 0.38]]}}, "values": {"formation_energy_eV_per_atom": -1.203, "energy_above_hull_meV_per_atom": 0, "band_gap_eV": 0.0, "states_at_fermi_level_per_eV_per_atom": 0.43, "unenhanced_sommerfeld_coefficient_mJ_per_K2_per_mol_of_atoms": 1.02, "density_g_per_cm3": 8.59, "volume_Å3_per_atom": 16.27, "magnetic_order_without_4f_moments": "none", "dimensions_of_bonding": 3, "is_polar": false, "nearest_neighbours_Å": {"Rh–Si": 2.39, "Tb–Si": 3.11}, "neighbours": {"Tb": "8 Si at 3.11 Å and 8 Rh at 3.21 Å", "Rh": "4 Si at 2.39 Å, 4 Rh at 2.86 Å and 4 Tb at 3.21 Å", "Si": "4 Rh at 2.39 Å, 1 Si at 2.44 Å and 4 Tb at 3.11 Å"}, "lowest_mixture_of_other_formulas": [{"formula": "TbRh3Si2", "space_group": "Imma", "share_of_atoms": 0.436, "formation_energy_eV_per_atom": -1.143, "structure_is_by_analogy": true}, {"formula": "Tb2Rh3Si5", "space_group": "C2/c", "share_of_atoms": 0.364, "formation_energy_eV_per_atom": -1.04, "structure_is_from": "the Materials Project"}, {"formula": "Tb3Rh4Si4", "space_group": "Immm", "share_of_atoms": 0.2, "formation_energy_eV_per_atom": -1.137, "structure_is_by_analogy": true}], "energy_above_that_mixture_meV_per_atom": -99}, "measured": ["Measured at an unlisted temperature: a = 4.030 Å and c = 9.950 Å (Jaworska et al., Journal of Magnetism and Magnetic Materials 82, 313, 1989; COD 1538568). The relaxed volume is 0.7% larger. In the measured cell, the relaxed fractional coordinates put every atom within 0.03 Å of its measured place.", "The measured magnetic order of its Tb atoms is antiferromagnetic, with ferromagnetic sheets normal to c coupled antiferromagnetically, at low temperature (quoted by Chevalier et al., Journal of the Less Common Metals, 1985). The calculation holds the 4f electrons of Tb in the core, and so leaves out their moments.", "The measured ordered moment of its Tb atoms is 8.5 ± 0.3 μB, at 15 K, by neutron diffraction (Quezel et al., Solid State Communications, 1984). The calculation holds the 4f electrons of Tb in the core, and so leaves out their moments.", "The measured Néel temperature of its Tb atoms is 94 K, by magnetic susceptibility, on a single crystal (Chevalier et al., Journal of the Less Common Metals, 1985). The calculation holds the 4f electrons of Tb in the core, and so leaves out their moments.", "The measured direction of the moments of its Tb atoms is along c (quoted by Chevalier et al., Journal of the Less Common Metals, 1985). The calculation holds the 4f electrons of Tb in the core, and so leaves out their moments.", "The measured effective moment of the f ion is 10 μB, up to 300 K, from the magnetic susceptibility (Quezel et al., Solid State Communications, 1984).", "A real order can be non-collinear, or repeat over a longer distance than any of the few arrangements that are calculated.", "An ordered moment that is measured by neutrons includes the orbital part, and in an antiferromagnet is lowered by zero-point fluctuations of the spins, while a calculated one is the spin within a sphere.", "Measured: volume 16.22 Å³/atom (diffraction)."], "notes_on_the_results": {"notes": ["The relaxed crystal is itself among the listed phases, one from the Materials Project, and the Materials Project or the COD lists a sample in its space group.", "No lower state came from starting with parallel spins."]}, "run_times": {"relaxation_and_ground_state": ["The learned potential PET-OMat, first guess at the structure, which DFT may not use (5 atoms): 14 s on 4 vCPUs (AMD EPYC).", "Our DFT code, r²SCAN single point, 5 runs (5 atoms): from 5 s (400 k-points, light settings) to 9 s (1,125 k-points) on 4 vCPUs (AMD EPYC), summing to 37 s.", "Our DFT code, r²SCAN relaxation, 2 runs (5 atoms): 11 s (512 k-points, 6 steps) and 14 s (1,125 k-points, 4 steps) on 4 vCPUs (AMD EPYC).", "Our DFT code, r²SCAN single point with band energies (5 atoms, 576 k-points, bands at 284 k-points): 11 s on 4 vCPUs (AMD EPYC).", "Together these used 5.8 vCPU-minutes."]}}